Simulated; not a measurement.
{"material": "amorphous SiO₂/largely crystalline HfO₂ with an oxide layer of 75% Ti and 25% Bi", "family": "dipole layers between amorphous silica and largely crystalline hafnia", "design": {"dopant": "Ti", "codopant": "Bi", "share": 25}, "added_cations_1e14_per_cm2": {"Bi": 1.81, "Ti": 5.44}, "method": "Learned potentials made this structure. NEP89 quenched the two films, and PET-MAD relaxed them, and then, with every mass set to 25 u, melted the middle of the stack at 5000 K, held it at 3200 K for 4.5 ps, cooled it to 1400 K in 9 ps and then to 100 K, and relaxed it. r²SCAN at 500 eV (PAW, Γ point, dipole correction) then relaxed it for up to 12 steps, towards 0.12 eV/Å. Atoms tagged 0 stayed where the potentials put them, and those tagged 2 moved as one body. The undoped stacks' and crystalline oxides' values were calculated beforehand in the DFT code, with the same PAW files. A threshold shift is the vacuum step of a blank, which is the same stack with a layer of HfO₂, less this stack's.", "check_against_measurements": "This method missed its check: for six elements, differences between mean shifts were 0.32 V off, where 0.25 was allowed and predicting no change gives 0.44. That supports a large change's direction, and not its size. The other quantities are unchecked. No measured shift was compared for Bi. Measured with Ti alone, in other stacks: about +0.25 V for 1 nm of its oxide (Maeng et al., Applied Physics Letters 96, 082905, 2010).", "limits": "There is no silicon channel, gate metal or fixed charge, and the layer was put at the interface by hand. The potentials have no explicit long-range electrostatics. PET-MAD's energies favour large dipoles more than r²SCAN's do, so it probably exaggerates differences between layers. The slab's free faces can set its gap. The melt's height is fixed by an assumed volume for each oxide, which the added thickness mostly repeats.", "note": "This is one small glass. Its step scatters from glass to glass by 0.6 to 1.2 V, depending on the layer, so only the mean of many is a prediction. A state's shares are as the DFT code divides it among the atoms, and another division would give other shares.", "zero_of_the_shifts": "The blank only adds HfO₂ to HfO₂, which should shift nothing, yet its vacuum step lies 0.26 ± 0.05 V from that of the stack with no layer, for an unknown cause. So the zero of these shifts is unsure by about that much, and those from the blank were mostly more negative than the measured ones.", "threshold_shift_of_all_cells_V": {"mean": -0.28, "standard_error": 0.057, "cells": 126, "mean_from_the_stack_with_no_layer": -0.018}, "r2SCAN": {"vacuum_step_hafnia_less_silica_eV": -1.11, "slab_gap_eV": 3.375, "highest_filled_state_shares": {"O": 0.88, "Si": 0.0, "Hf": 0.04, "Ti": 0.01, "Bi": 0.07}, "lowest_empty_state_shares": {"O": 0.21, "Si": 0.01, "Hf": 0.01, "Ti": 0.75, "Bi": 0.02}, "threshold_shift_V": 0.337, "largest_force_left_eV_per_angstrom": 0.081, "dopants": {"Bi": {"effective_coordination_number": 3.75, "oxygen_bond_angstrom": 2.166, "share_of_its_oxygens_on_Si": 0.5, "share_of_its_oxygens_on_Hf": 0.62}, "Ti": {"effective_coordination_number": 4.44, "oxygen_bond_angstrom": 1.871, "share_of_its_oxygens_on_Si": 0.36, "share_of_its_oxygens_on_Hf": 0.5}}, "Si_O_Si_bridges": 42, "oxygens_on_one_Si": 12, "O_O_bonds": 0}, "structure_from_the_learned_potentials": {"cell_angstrom": [10.5, 10.5, 29.0], "elements": "O O O O O O Si O O O O Si O Si O O O O O O Si Si O O O Si O O Si Si O O Si O O O Si Si O O O Si O Si O Si O O O O O Si Si Si O O Si Si O Si O Si O Si O O O Si O O O Si O O O Hf O O O Hf Hf Hf O O O Hf Hf O O O O O O O O O O O Hf O O Hf O Hf O Hf O O Hf Hf O O Hf O O Hf Hf Hf O O O O O Hf Hf Hf O O O O O O Hf O O O Hf Hf O O Hf Hf O O O O Ti Bi O O O O O Ti O Ti Ti O O O O Ti O O Bi Ti O", "tags": "10001101011011010100010001101011110100110100101110011000110110110010001012112222121121221212222111111221211221212112211222212111121221121112221211111111111111111111111", "positions_angstrom": [[6.253, 7.91, 13.237], [0.661, 9.747, 8.262], [6.392, 0.08, 5.998], [7.056, 6.276, 7.887], [9.431, 1.323, 11.856], [6.567, 4.396, 9.72], [3.548, 4.322, 8.509], [1.116, 0.812, 13.096], [1.014, 5.761, 5.639], [2.466, 8.47, 10.014], [5.45, 1.485, 18.004], [2.032, 4.522, 5.938], [4.128, 6.988, 11.537], [6.511, 9.355, 10.058], [0.21, 8.219, 6.144], [8.638, 2.085, 9.544], [8.786, 9.761, 6.987], [3.602, 5.356, 9.717], [6.623, 9.384, 8.412], [3.448, 2.837, 9.156], [7.683, 5.137, 8.818], [3.682, 8.511, 11.133], [4.848, 4.446, 7.54], [6.923, 8.059, 6.062], [3.56, 4.6, 5.286], [10.3, 6.35, 9.702], [4.92, 4.293, 11.795], [0.083, 6.417, 8.051], [1.754, 9.826, 9.452], [8.781, 2.547, 8.012], [7.181, 8.032, 10.746], [2.723, 4.876, 12.381], [0.818, 6.785, 15.103], [3.122, 9.256, 12.434], [0.452, 0.403, 5.884], [1.096, 2.683, 11.196], [10.4, 6.648, 6.441], [6.131, 1.59, 6.565], [0.792, 5.252, 10.332], [9.99, 9.354, 12.977], [1.228, 3.154, 5.489], [9.021, 8.648, 16.22], [7.602, 1.926, 7.124], [0.953, 1.858, 6.45], [10.406, 7.613, 10.81], [5.069, 4.354, 5.933], [8.756, 5.822, 9.83], [4.958, 9.287, 10.495], [7.216, 2.802, 11.656], [2.431, 1.623, 7.06], [10.278, 2.245, 7.504], [0.587, 1.236, 11.629], [8.067, 1.559, 10.961], [3.51, 1.493, 8.252], [5.62, 2.829, 5.613], [5.017, 1.381, 7.718], [7.223, 7.2, 12.172], [6.509, 4.23, 11.329], [8.871, 6.285, 5.954], [3.791, 5.443, 11.298], [0.922, 0.094, 10.579], [7.275, 6.494, 6.296], [6.99, 5.582, 12.022], [10.117, 7.854, 12.443], [2.263, 4.556, 7.55], [8.531, 4.134, 7.88], [7.193, 0.222, 10.688], [10.399, 9.663, 6.817], [6.222, 5.468, 5.541], [3.064, 0.186, 9.061], [2.396, 0.835, 15.473], [7.186, 9.444, 6.876], [2.378, 7.045, 15.367], [3.91, 10.157, 23.701], [6.043, 9.578, 18.864], [9.358, 7.755, 19.49], [9.146, 2.511, 21.7], [7.406, 7.717, 23.656], [7.412, 10.16, 23.704], [5.657, 3.758, 23.284], [5.598, 2.876, 19.576], [7.408, 1.1, 22.179], [7.866, 0.778, 13.775], [4.807, 7.962, 15.792], [3.907, 2.464, 23.651], [7.268, 0.527, 17.852], [3.912, 6.344, 22.178], [9.159, 10.48, 21.89], [0.366, 6.504, 20.074], [3.906, 4.908, 23.709], [0.617, 8.866, 19.302], [2.152, 2.504, 21.698], [0.412, 4.904, 23.714], [9.154, 7.758, 21.698], [5.661, 10.481, 21.886], [0.385, 5.348, 15.724], [5.496, 2.803, 14.389], [0.452, 3.878, 19.592], [2.071, 2.682, 19.486], [7.411, 6.896, 19.866], [9.263, 6.446, 18.025], [5.661, 9.01, 23.276], [5.655, 2.508, 21.696], [3.843, 6.389, 16.536], [7.407, 4.909, 23.713], [9.094, 2.764, 19.551], [7.112, 2.153, 16.242], [0.402, 2.462, 23.654], [9.156, 3.759, 23.288], [5.505, 7.734, 19.488], [5.66, 5.229, 21.894], [0.365, 1.304, 19.976], [7.409, 6.348, 22.184], [3.922, 6.599, 20.145], [2.171, 6.142, 17.95], [2.162, 9.006, 23.276], [0.413, 6.342, 22.181], [3.151, 0.294, 13.668], [10.301, 1.987, 14.962], [2.168, 7.753, 21.692], [7.401, 2.466, 23.656], [3.916, 7.715, 23.649], [9.16, 5.232, 21.901], [2.162, 7.41, 19.533], [3.908, 1.095, 22.176], [0.296, 4.963, 17.728], [9.427, 10.119, 15.621], [5.593, 6.567, 17.918], [9.082, 1.352, 18.076], [0.417, 7.712, 23.648], [7.343, 1.431, 19.92], [2.16, 5.226, 21.891], [9.16, 9.011, 23.281], [8.762, 9.069, 17.846], [4.454, 4.851, 15.463], [0.41, 10.153, 23.707], [7.428, 5.343, 18.163], [4.142, 0.1, 18.562], [4.066, 1.158, 20.161], [2.157, 10.478, 21.888], [0.408, 1.094, 22.181], [2.158, 3.758, 23.284], [5.832, 3.986, 17.829], [5.661, 7.757, 21.692], [2.299, 3.465, 14.463], [7.36, 4.047, 19.813], [1.416, 2.373, 15.622], [0.401, 0.119, 18.037], [6.629, 10.202, 16.108], [7.288, 5.09, 16.095], [3.761, 3.662, 19.574], [3.56, 8.666, 18.705], [10.423, 7.874, 15.942], [9.675, 0.442, 14.015], [9.02, 3.981, 17.898], [6.107, 8.708, 14.919], [6.474, 1.157, 14.823], [7.736, 7.978, 15.556], [1.378, 3.194, 17.314], [0.616, 6.965, 13.443], [3.665, 1.978, 12.785], [6.09, 3.848, 16.023], [5.088, 10.408, 14.227], [8.721, 7.122, 12.725], [0.634, 4.419, 12.228], [3.893, 3.528, 13.61], [2.416, 1.017, 18.25]]}, "structure_after_r2SCAN": {"cell_angstrom": [10.5, 10.5, 29.0], "elements": "O O O O O O Si O O O O Si O Si O O O O O O Si Si O O O Si O O Si Si O O Si O O O Si Si O O O Si O Si O Si O O O O O Si Si Si O O Si Si O Si O Si O Si O O O Si O O O Si O O O Hf O O O Hf Hf Hf O O O Hf Hf O O O O O O O O O O O Hf O O Hf O Hf O Hf O O Hf Hf O O Hf O O Hf Hf Hf O O O O O Hf Hf Hf O O O O O O Hf O O O Hf Hf O O Hf Hf O O O O Ti Bi O O O O O Ti O Ti Ti O O O O Ti O O Bi Ti O", "tags": "10001101011011010100010001101011110100110100101110011000110110110010001012112222121121221212222111111221211221212112211222212111121221121112221211111111111111111111111", "positions_angstrom": [[6.16, 7.869, 13.051], [0.661, 9.747, 8.262], [6.392, 0.08, 5.998], [7.056, 6.276, 7.887], [9.408, 1.286, 11.809], [6.549, 4.376, 9.681], [3.548, 4.322, 8.509], [1.058, 0.83, 13.049], [1.014, 5.761, 5.639], [2.474, 8.415, 9.908], [5.277, 1.303, 17.713], [2.032, 4.522, 5.938], [4.088, 6.961, 11.531], [6.487, 9.326, 10.037], [0.21, 8.219, 6.144], [8.614, 2.056, 9.53], [8.786, 9.761, 6.987], [3.594, 5.379, 9.689], [6.623, 9.384, 8.412], [3.448, 2.837, 9.156], [7.683, 5.137, 8.818], [3.647, 8.462, 11.068], [4.848, 4.446, 7.54], [6.923, 8.059, 6.062], [3.56, 4.6, 5.286], [10.297, 6.322, 9.679], [4.881, 4.265, 11.738], [0.083, 6.417, 8.051], [1.765, 9.802, 9.428], [8.781, 2.547, 8.012], [7.166, 7.971, 10.634], [2.675, 4.837, 12.32], [0.688, 6.676, 14.952], [2.998, 9.203, 12.323], [0.452, 0.403, 5.884], [1.045, 2.66, 11.089], [10.4, 6.648, 6.441], [6.131, 1.59, 6.565], [0.792, 5.244, 10.323], [10.021, 9.321, 12.864], [1.228, 3.154, 5.489], [8.845, 8.49, 16.016], [7.602, 1.926, 7.124], [0.953, 1.858, 6.45], [10.383, 7.625, 10.712], [5.069, 4.354, 5.933], [8.758, 5.788, 9.839], [4.936, 9.246, 10.475], [7.179, 2.77, 11.62], [2.431, 1.623, 7.06], [10.278, 2.245, 7.504], [0.562, 1.221, 11.562], [8.026, 1.523, 10.938], [3.51, 1.493, 8.252], [5.62, 2.829, 5.613], [5.017, 1.381, 7.718], [7.191, 7.154, 12.059], [6.471, 4.191, 11.284], [8.871, 6.285, 5.954], [3.755, 5.427, 11.271], [0.932, 0.036, 10.577], [7.275, 6.494, 6.296], [6.97, 5.534, 11.976], [10.086, 7.824, 12.33], [2.263, 4.556, 7.55], [8.531, 4.134, 7.88], [7.16, 0.185, 10.676], [10.399, 9.663, 6.817], [6.222, 5.468, 5.541], [3.064, 0.186, 9.061], [2.414, 0.74, 15.356], [7.186, 9.444, 6.876], [2.246, 6.936, 15.201], [3.711, 9.948, 23.412], [5.845, 9.397, 18.593], [9.165, 7.572, 19.234], [8.948, 2.302, 21.41], [7.207, 7.508, 23.366], [7.213, 9.951, 23.414], [5.458, 3.549, 22.994], [5.406, 2.675, 19.297], [7.21, 0.891, 21.889], [7.762, 0.669, 13.548], [4.644, 7.807, 15.58], [3.709, 2.256, 23.361], [7.108, 0.334, 17.641], [3.714, 6.136, 21.888], [8.96, 10.272, 21.6], [0.18, 6.292, 19.75], [3.708, 4.699, 23.42], [0.411, 8.696, 19.076], [1.954, 2.295, 21.409], [0.214, 4.695, 23.424], [8.955, 7.549, 21.409], [5.462, 10.273, 21.597], [0.234, 5.236, 15.535], [5.383, 2.649, 14.173], [0.271, 3.68, 19.362], [1.897, 2.49, 19.228], [7.216, 6.698, 19.596], [9.062, 6.301, 17.741], [5.463, 8.801, 22.986], [5.456, 2.299, 21.406], [3.702, 6.205, 16.312], [7.208, 4.7, 23.424], [8.922, 2.591, 19.285], [6.993, 2.006, 16.024], [0.204, 2.253, 23.365], [8.957, 3.55, 22.999], [5.309, 7.559, 19.222], [5.462, 5.02, 21.604], [0.173, 1.107, 19.712], [7.21, 6.139, 21.894], [3.727, 6.427, 19.862], [2.023, 5.967, 17.701], [1.964, 8.798, 22.987], [0.214, 6.133, 21.892], [3.085, 0.255, 13.514], [10.176, 1.834, 14.911], [1.97, 7.545, 21.402], [7.203, 2.257, 23.367], [3.717, 7.506, 23.36], [8.962, 5.023, 21.612], [1.98, 7.252, 19.26], [3.71, 0.887, 21.887], [0.132, 4.836, 17.545], [9.215, 9.967, 15.423], [5.417, 6.381, 17.664], [8.918, 1.179, 17.828], [0.219, 7.504, 23.359], [7.15, 1.224, 19.651], [1.962, 5.017, 21.602], [8.961, 8.802, 22.992], [8.562, 8.915, 17.639], [4.297, 4.682, 15.19], [0.212, 9.944, 23.418], [7.253, 5.166, 17.916], [3.953, -0.075, 18.225], [3.889, 0.937, 19.858], [1.958, 10.269, 21.598], [0.209, 0.885, 21.891], [1.96, 3.549, 22.994], [5.641, 3.815, 17.562], [5.463, 7.548, 21.402], [2.118, 3.364, 14.255], [7.17, 3.842, 19.542], [1.343, 2.229, 15.453], [0.216, -0.07, 17.789], [6.509, 10.053, 15.879], [7.144, 4.929, 15.841], [3.583, 3.471, 19.318], [3.378, 8.49, 18.417], [10.285, 7.769, 15.774], [9.572, 0.368, 13.876], [8.868, 3.83, 17.663], [5.96, 8.57, 14.746], [6.372, 1.022, 14.602], [7.566, 7.788, 15.383], [1.282, 3.092, 17.108], [0.543, 6.868, 13.295], [3.569, 1.918, 12.589], [5.964, 3.677, 15.777], [4.99, 10.287, 14.031], [8.673, 7.139, 12.639], [0.58, 4.362, 12.198], [3.774, 3.455, 13.469], [2.205, 0.829, 18.013]]}, "run_times": ["melt and quench of 2 cells with the learned potential PET-MAD, 64 runs (167 atoms): 2,158 to 6,281 s each on 4 vCPUs (AMD EPYC, Intel Xeon).", "r²SCAN relaxation, 128 runs (167 atoms): 103 to 1,185 s each on 16 vCPUs (AMD EPYC, Intel Xeon).", "HSE06 single point, 4 runs (167 atoms): 488 to 725 s each on 16 vCPUs (AMD EPYC, Intel Xeon)."]}